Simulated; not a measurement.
{"formula": "Cu3TaS4", "space_group": "Pmn2_1", "property": "electric field gradients and quadrupole couplings", "method": {"name": "r²SCAN", "program": "dft", "known_error": "In our tests on 74 crystals, 83 quadrupole couplings of various elements lay typically 10% from the measured ones, and within 25% four times in five, though small ones can be far off."}, "notes": ["The gradients are for atoms at rest. Vzz is the tensor's principal value of largest size. A coupling is the size of eQVzz/h, for the isotope's tabulated quadrupole moment Q (Stone, IAEA, INDC(NDS)-0833, 2021). A site's number counts its element's sites in the structure's order.", "Spin–orbit coupling is left out, which can move the gradients at and beside Ta. In our tests it moved some heavy elements' by next to nothing, and Bi's in Bi₂Se₃ by over half.", "The remaining notes are on the crystal's structure and ground state.", "r²SCAN puts Cu's and Ag's filled d levels too high, so such a compound's gap is typically 0.6 to 1.1 eV too narrow, and can close."], "structure": {"cell": {"a": 7.445, "b": 6.459, "c": 6.243}, "sites": [["Cu", "2a", 0, 0.1619, 0], ["Cu", "4b", 0.249, 0.3304, 0.4981], ["Ta", "2a", 0, 0.8297, 0.5091], ["S", "2a", 0, 0.1644, 0.6342], ["S", "2a", 0, 0.8295, 0.1412], ["S", "4b", 0.2462, 0.3377, 0.132]], "relaxed_in": "r²SCAN", "starting_structure": "a calculated one from the Alexandria database"}, "values": {"sites": {"Cu1": {"Vzz_1e21_V_per_m2": 1.82, "asymmetry": 0.55, "Vzz_axis": "at 69° to its shortest bond (to S)", "isotope": "63Cu", "quadrupole_coupling_size_MHz": 9.67, "highest_NQR_line_MHz": 5.07}, "Cu2": {"Vzz_1e21_V_per_m2": 1.55, "asymmetry": 0.74, "Vzz_axis": "at 89° to its shortest bond (to S)", "isotope": "63Cu", "quadrupole_coupling_size_MHz": 8.24, "highest_NQR_line_MHz": 4.48}, "Ta": {"Vzz_1e21_V_per_m2": 1.85, "asymmetry": 0.02, "isotope": "181Ta", "quadrupole_coupling_size_MHz": 142, "highest_NQR_line_MHz": 30.4}, "S1": {"Vzz_1e21_V_per_m2": -1.58, "asymmetry": 0.53, "isotope": "33S", "quadrupole_coupling_size_MHz": 2.65, "highest_NQR_line_MHz": 1.39}, "S2": {"Vzz_1e21_V_per_m2": -0.81, "asymmetry": 0.12, "isotope": "33S", "quadrupole_coupling_size_MHz": 1.35, "highest_NQR_line_MHz": 0.679}, "S3": {"Vzz_1e21_V_per_m2": -1.56, "asymmetry": 0.19, "isotope": "33S", "quadrupole_coupling_size_MHz": 2.62, "highest_NQR_line_MHz": 1.32}}}, "ground_state": {"method": "r²SCAN", "program": "dft", "energy_above_hull_meV_per_atom": 64, "magnetic_order": "none"}, "notes_on_the_results": {"notes": ["By Löwdin's projections, Cu1's d orbitals hold 9.77 electrons, and dxy + dx²−y² − (dxz + dyz)/2 − dz² is +0.02, with z along the axis of Vzz; Cu2's d orbitals hold 9.77 electrons, and dxy + dx²−y² − (dxz + dyz)/2 − dz² is +0.01, with z along the axis of Vzz. These counts move charge from anions to cations, so they compare only between sites with like neighbours, and to about 0.03 electron. A positive imbalance makes Vzz more positive, but uneven p orbitals, which aren't counted, often outweigh it.", "The remaining notes are on the crystal's structure and ground state.", "The crystal lies 64 meV per atom above another structure of this formula, one from the Materials Project in space group P-43m."]}, "run_times": {"this_property": ["r²SCAN single point with electric field gradients (16 atoms, 150 k-points): 43 s on 4 vCPUs (Intel Xeon).", "r²SCAN single point (16 atoms, 150 k-points): 99 s on 4 vCPUs (Intel Xeon).", "Together these used 9.5 vCPU-minutes."]}}